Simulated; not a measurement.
{"formula": "NaSn2(PO4)3", "space_group": "R-3", "property": "effective masses", "method": {"name": "r²SCAN without spin–orbit coupling or phonons, as the bare bands' conductivity masses, averaged over each edge's carriers at 300 K", "program": "The DFT code and BoltzTraP2 26.3.1", "known_error": "We have no test on bands as narrow as its holes', whose masses depend strongly on the functional, and whose real carriers often hop as small polarons, while in our tests the electrons' masses of 12 semiconductors were 8% off HSE06's."}, "notes": ["A carrier's mass is the harmonic mean over directions.", "The distance to the next band is the least at one k-point, among the states within 0.1 eV of the edge.", "Coordinates of k are in the reciprocal axes of the conventional cell.", "The remaining notes are on the crystal's structure and ground state.", "The gap in r²SCAN is typically 20 to 30% too narrow, by our tests."], "structure": {"cell": {"a": 8.577, "c": 22.447}, "sites": [["Na", "3a", 0, 0, 0], ["Na", "3b", 0, 0, 0.5], ["Sn", "6c", 0, 0, 0.1451], ["Sn", "6c", 0, 0, 0.3531], ["P", "18f", 0.0011, 0.2928, 0.7498], ["O", "18f", 0.0037, 0.8032, 0.1925], ["O", "18f", 0.0131, 0.1872, 0.0862], ["O", "18f", 0.0488, 0.2179, 0.6953], ["O", "18f", 0.0569, 0.2049, 0.4113]], "relaxed_in": "r²SCAN", "starting_structure": "a calculated one from the Materials Project"}, "values": {"electron_mass_mₑ": 0.52, "electron_masses_by_direction_mₑ": {"in the ab plane": 0.53, "along c": 0.5}, "electron_density_of_states_mass_mₑ": 0.51, "effective_density_of_conduction_states_at_300_K_per_cm3": 9.2e+18, "conduction_bottom_at": "Γ", "distance_to_the_next_conduction_band_eV": 0.67, "hole_mass_mₑ": 13, "hole_masses_by_direction_mₑ": {"in the ab plane": 15, "along c": 9.7}, "hole_density_of_states_mass_mₑ": 15, "effective_density_of_valence_states_at_300_K_per_cm3": 1.5e+21, "valence_top_at": "near k = (0.4, −0.13, 1.33)", "distance_to_the_next_valence_band_eV": 0.0}, "ground_state": {"method": "r²SCAN", "program": "dft", "energy_above_hull_meV_per_atom": 0, "magnetic_order": "none"}, "run_times": {"this_property": ["r²SCAN single point with band energies, 5 runs (36 atoms, 25 k-points): from 10 s (bands at 23 k-points) to 72 s (bands at 320 k-points) on 16 vCPUs (AMD EPYC), summing to 3.3 min.", "r²SCAN single point with band energies (36 atoms, 25 k-points, bands at 1 k-point): 12 s on 4 vCPUs (AMD EPYC).", "BoltzTraP2, band interpolation and Boltzmann transport (36 atoms, 12 bands, 268 irreducible k-points): 4 s on 4 vCPUs (Intel Xeon).", "Together these used 54 vCPU-minutes."]}}